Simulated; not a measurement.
{"formula": "RbTl2CrBr6", "space_group": "R-3", "property": "relaxed structure and formation energy", "method": {"name": "r²SCAN+U+rVV10 (U = 1 eV on Cr)", "program": "our DFT code", "known_error": "On oxides and halides with a U in our tests, it missed measured formation enthalpies by 0.03 eV per atom and volumes by 2% on average. Its competing phases and elements may have used any of our builds. Put on one zero, their energies agreed within 0.13 meV per atom in nine of ten, but about one magnetic run in fifty ended in another state."}, "notes": ["A learned potential took the relaxation's first steps, and DFT finished it. No distortion of lower symmetry was looked for, except any that an order of spins or orbitals brings, so the crystal may be unstable against one.", "The values with spin–orbit coupling rest on a further run, with no atom moved and the spins started along c. All the others leave it out. In our tests on six compounds, our DFT code and VASP differed by 0.01 eV per atom on average in the coupling's effect on the formation energy.", "The hull is built from a list of measured and predicted phases of these elements, in the same method. Most of those were relaxed by a learned potential and then loosely by DFT, which in a few left the potential's cell as it was.", "The energies of the metals with a U, and of O₂, F₂ and Cl₂, each have a shift that is fitted to measured formation enthalpies.", "The formation energy is relative to bcc Rb, hcp Tl, Cr's fitted energy and solid Br₂.", "Our list of phases has no other structure of this formula, so none was compared.", "In our tests on five chlorides and bromides, the gap in r²SCAN with a U was up to 1.5 eV too narrow.", "r²SCAN+U+rVV10 can choose the wrong magnetic order, or give one to a crystal that really has none."], "caution": "Some of these results are doubtful; see the notes after them.", "structure": {"cell": {"a": 8.28, "c": 16.943}, "sites": [["Rb", "3a", 0, 0, 0], ["Tl", "6c", 0, 0, 0.2626], ["Cr", "3b", 0, 0, 0.5], ["Br", "18f", 0.0343, 0.2643, 0.5855]], "relaxed_in": "r²SCAN+U+rVV10 (U = 1 eV on Cr)", "before_relaxation": {"source": "a calculated one from the Alexandria database", "space_group": "R3", "cell": {"a": 8.023, "c": 19.989}, "sites": [["Rb", "3a", 0, 0, 0], ["Tl", "3a", 0, 0, 0.2069], ["Tl", "3a", 0, 0, 0.7186], ["Cr", "3a", 0, 0, 0.5089], ["Br", "9b", 0.0265, 0.7595, 0.5843], ["Br", "9b", 0.0936, 0.3878, 0.1037]]}}, "values": {"formation_energy_eV_per_atom": -1.147, "energy_above_hull_meV_per_atom": 54, "band_gap_eV": 1.86, "gap_is_direct": false, "least_direct_gap_eV": 2.02, "density_g_per_cm3": 5.08, "volume_Å3_per_atom": 33.53, "magnetic_order": "ferromagnetic", "kind_of_order_is_decided_in_this_method": true, "net_moment_μB_per_formula_unit": 3.0, "formation_energy_with_spin_orbit_eV_per_atom": -1.11, "band_gap_with_spin_orbit_eV": 1.83, "dimensions_of_bonding": 3, "is_polar": false, "nearest_neighbours_Å": {"Cr–Br": 2.52, "Rb–Br": 3.3, "Tl–Br": 3.3}, "neighbours": {"Rb": "6 Br at 3.30 Å", "Tl": "6 Br (3 at 3.30 and 3 at 3.37 Å)", "Cr": "6 Br at 2.52 Å [CrBr₆ octahedron]", "Br": "1 Cr at 2.52 Å, 2 Tl at 3.30 and 3.37 Å and 1 Rb at 3.30 Å"}, "lowest_mixture_of_other_formulas": [{"formula": "Rb3Cr2Br9", "space_group": "P6_3/mmc", "share_of_atoms": 0.467, "formation_energy_eV_per_atom": -1.465, "structure_is_by_analogy": true}, {"formula": "TlBr", "space_group": "Pm-3m", "share_of_atoms": 0.3, "formation_energy_eV_per_atom": -0.954, "structure_is_from": "the Materials Project"}, {"formula": "Tl3Cr2Br9", "space_group": "P6_3/m", "share_of_atoms": 0.233, "formation_energy_eV_per_atom": -0.99, "structure_is_by_analogy": true}], "energy_above_that_mixture_meV_per_atom": 54}, "notes_on_the_results": {"notes": ["The crystal's relaxation moved far from the starting structure.", "The crystal's relaxation began in space group R3 with 10 atoms in the primitive cell, and ended within 0.03 Å of the higher symmetry of space group R-3.", "Through its 6 Br, Tl shares a face with 1 Cr, edges with 3 Tl, and corners with 3 Cr. Through its 6 Br, Cr shares faces with 2 Tl, and corners with 6 Tl. That count leaves out Rb.", "The spins lie 7.4 Å or more apart and hardly couple, so they would be paramagnetic at all but the lowest temperatures.", "Occupations of the d shells' natural orbitals, out of 1 for each spin, with U = 1 eV on Cr: Cr, majority 0.99 × 3, 0.42 × 2 and minority 0.25 × 2, 0.07 × 3.", "The band gap is indirect, from the zone-boundary point k = (0, 0, 1.5) to the zone-boundary point k = (0, 0.5, 1). Both edges of the gap belong to the majority spin. The least direct gap within one spin lies at the zone-boundary point k = (0, 0, 1.5). Here k is in the reciprocal axes of the conventional cell."]}, "run_times": {"relaxation_and_ground_state": ["The learned potential PET-OMat, first guess at the structure, which DFT may not use (10 atoms): 9 s on 4 vCPUs (AMD EPYC).", "Our DFT code, r²SCAN+U+rVV10 single point, 5 runs (10 atoms, spin-polarised): from 15 s (3×3×3 k-mesh, light settings) to 25 s (4×4×4 k-mesh, light settings) on 4 vCPUs (Intel Xeon), summing to 1.7 min.", "Our DFT code, r²SCAN+U+rVV10 single point, 7 runs (spin-polarised, light settings): from 6 s (20 atoms, 16 k-points) to 35 s (20 atoms, 32 k-points) on 16 vCPUs (Intel Xeon), summing to 2.3 min.", "Our DFT code, r²SCAN+U+rVV10 relaxation, 8 runs (spin-polarised): from 8 s (10 atoms, 3×3×3 k-mesh, 2 steps) to 2.6 min (40 atoms, 64 k-points, 2 steps) on 16 vCPUs (Intel Xeon), summing to 7.6 min.", "Our DFT code, r²SCAN+U+rVV10 single point (10 atoms, 3×3×3 k-mesh, light settings): 23 s on 4 vCPUs (Intel Xeon).", "Our DFT code, r²SCAN+U+rVV10 single point with band energies, 2 runs (10 atoms, 256 k-points, spin-polarised): 19 s (bands at 25 k-points) and 27 s (bands at 46 k-points) on 16 vCPUs (Intel Xeon).", "Our DFT code, r²SCAN+U+rVV10 single point with band energies (10 atoms, 3×3×3 k-mesh, bands at 11 k-points, spin-polarised): 27 s on 4 vCPUs (Intel Xeon).", "Our DFT code, r²SCAN+U+rVV10+SOC single point with band energies (10 atoms, 3×3×3 k-mesh, bands at 11 k-points): 16 s on 16 vCPUs (Intel Xeon).", "Together these used 3.1 vCPU-hours."]}}